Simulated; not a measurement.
{"formula": "NaF", "space_group": "Fm-3m", "property": "relaxed structure and ground state", "method": {"name": "PBEsol", "program": "VASP 6.6.1", "in_general": "The crystal is relaxed with density functional theory in VASP, a plane-wave PAW code, using PBEsol, a GGA functional, with spin. DFT starts from a learned potential's guess (PET-MAD or PET-OMat) where that lies near the starting structure, and from the starting structure too where the guess goes far. A few collinear magnetic orders are tried wherever a moment survives, and the relaxation keeps the starting symmetry unless such an order lowers it. All this is at 0 K, for perfectly ordered crystals, without zero-point energy, spin–orbit coupling, a Hubbard U or long-range dispersion forces. VASP gives the energies, forces and stresses, and our own optimiser moves the atoms and the cell, with the stress corrected for the finite cutoff."}, "values": {"volume_Å3_per_atom": 12.45, "density_g_per_cm3": 2.8, "formation_energy_eV_per_atom": -2.703, "band_gap_eV": 6.16, "least_direct_gap_eV": 6.16, "magnetic_order": "none"}, "structure": {"cell": {"a": 4.636}, "sites": [["Na", "4a", 0, 0, 0], ["F", "4b", 0.5, 0.5, 0.5]], "relaxed_in": "PBEsol", "starting_structure": "a measured one from the Crystallography Open Database", "before_relaxation": {"space_group": "Fm-3m", "cell": {"a": 4.634}, "sites": [["Na", "4a", 0, 0, 0], ["F", "4b", 0.5, 0.5, 0.5]]}}, "measured": ["Measured at 303 K: a = 4.634 Å (Deshpande, Acta Crystallographica, 1961; COD 9007457). The relaxed volume is 0.1% larger."], "notes_on_the_results": {"notes": ["Relaxed NaF: space group Fm-3m, 2 atoms in the primitive cell, 12.45 Å³ per atom, 2.80 g/cm³", "Neighbours: Na has 6 F at 2.32 Å [NaF₆ octahedron]. F has 6 Na at 2.32 Å. The shortest Na–Na distance is 3.28 Å.", "Formation energy: −2.703 eV per atom, from bcc Na (space group Im-3m) and F₂ molecules.", "Magnetism: no moments survive from a start with parallel spins.", "Band gap (PBEsol): 6.16 eV, direct, at Γ."]}, "run_times": {"this_calculation": ["VASP, PBEsol single point, 2 runs (2 atoms): 5 s (9×9×9 k-mesh) and 6 s (6×6×6 k-mesh, spin-polarised, light settings) on 16 vCPUs (AMD EPYC).", "The learned potential PET-OMat, finite-difference Hessian to precondition DFT's relaxation (2 atoms): 15 s on 4 vCPUs (AMD EPYC).", "VASP, PBEsol relaxation (2 atoms, 6×6×6 k-mesh, 3 steps): 10 s on 16 vCPUs (AMD EPYC).", "VASP, PBEsol single point with band energies (2 atoms, 7×7×7 k-mesh, bands at 85 k-points): 7 s on 16 vCPUs (AMD EPYC).", "Together these used 8.5 vCPU-minutes."]}}